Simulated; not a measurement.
{"formula": "La3Ru2Sn3", "space_group": "C2/m", "property": "Mössbauer parameters", "of": {"nucleus": "99Ru"}, "method": {"name": "r²SCAN", "program": "dft", "known_error": "In our tests its isomer shifts missed 11 measured ones by 0.06 mm/s on average, of a range of 1.9."}, "notes": ["The parameters are for atoms at rest. Velocities are for the γ ray of 89.4 keV. The coupling is eQVzz, for the excited level's tabulated quadrupole moment Q of +231 mb (Stone, IAEA, INDC(NDS)-0833, 2021).", "The isomer shift is against Ru metal, from the density at the nucleus by a straight line that is fitted to the measured shifts of 11 sites. Four of those are complex ions, which we calculated in salts of our own choice. We haven't compared this nucleus's calculated couplings with measured ones.", "Spin–orbit coupling is left out, which can move the gradients at and beside Sn. In our tests it moved some heavy elements' by next to nothing, and Bi's in Bi₂Se₃ by over half."], "values": {"sites": {"Ru": {"isomer_shift_mm_per_s": -0.36, "quadrupole_coupling_mm_per_s": 1.31, "Vzz_1e21_V_per_m2": 17.0, "asymmetry": 0.42, "Vzz_axis": "towards a neighbouring La"}}}, "structure": {"cell": {"a": 16.809, "b": 4.826, "c": 5.199, "beta": 98.56}, "sites": [["La", "2a", 0, 0, 0], ["La", "4i", 0.1684, 0, 0.5737], ["Ru", "4i", 0.2074, 0, 0.0963], ["Sn", "2d", 0, 0.5, 0.5], ["Sn", "4i", 0.3598, 0, 0.9477]], "relaxed_in": "r²SCAN", "starting_structure": "a calculated one from the Alexandria database"}, "ground_state": {"method": "r²SCAN", "program": "dft", "energy_above_hull_meV_per_atom": 21, "magnetic_order": "none"}, "notes_on_the_results": {"notes": ["By Löwdin's projections, Ru's d orbitals hold 7.53 electrons, and dxy + dx²−y² − (dxz + dyz)/2 − dz² is −0.08, with z along the axis of Vzz. These counts move charge from anions to cations, so they compare only between sites with like neighbours, and to about 0.03 electron. A positive imbalance makes Vzz more positive, but uneven p orbitals, which aren't counted, often outweigh it."]}, "run_times": {"this_property": ["r²SCAN single point with electric field gradients, 2 runs (8 atoms): 18 s (972 k-points) and 33 s (2,000 k-points) on 16 vCPUs (AMD EPYC).", "r²SCAN single point (8 atoms, 420 k-points): 15 s on 16 vCPUs (AMD EPYC).", "Together these used 18 vCPU-minutes."]}}